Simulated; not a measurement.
{"material": "amorphous SiO₂/largely crystalline HfO₂ with an oxide layer of 50% La and 50% Pm", "family": "dipole layers between amorphous silica and largely crystalline hafnia", "design": {"dopant": "La", "codopant": "Pm", "share": 50}, "added_cations_1e14_per_cm2": {"La": 3.63, "Pm": 3.63}, "method": "Learned potentials made this structure. NEP89 quenched the two films, and PET-MAD relaxed them, and then, with every mass set to 25 u, melted the middle of the stack at 5000 K, held it at 3200 K for 4.5 ps, cooled it to 1400 K in 9 ps and then to 100 K, and relaxed it. r²SCAN in our DFT code at 500 eV (PAW, Γ point, dipole correction) then relaxed it for up to 12 steps, towards 0.12 eV/Å. Atoms tagged 0 stayed where the potentials put them, and those tagged 2 moved as one body. The undoped stacks' and crystalline oxides' values were calculated beforehand in our DFT code, with the same PAW files. A threshold shift is the vacuum step of a blank, which is the same stack with a layer of HfO₂, less this stack's. The learned potential is poor for open 4f shells, so it melted La in place of Pm, and only the DFT relaxation tells the two apart. There Pm is trivalent, with its 4f electrons held in the core, so their levels are left out of the gap.", "check_against_measurements": "This method missed its check: for six elements, differences between mean shifts were 0.32 V off, where 0.25 was allowed and predicting no change gives 0.44. That supports a large change's direction, and not its size. The other quantities are unchecked. No measured shift was compared for Pm.", "limits": "There is no silicon channel, gate metal or fixed charge, and the layer was put at the interface by hand. The potentials have no explicit long-range electrostatics. PET-MAD's energies favour large dipoles more than r²SCAN's do, so it probably exaggerates differences between layers. The slab's free faces can set its gap. The melt's height is fixed by an assumed volume for each oxide, which the added thickness mostly repeats.", "note": "This is one small glass. Its step scatters from glass to glass by 0.6 to 1.2 V, depending on the layer, so only the mean of many is a prediction. A state's shares are as our DFT code divides it among the atoms, and another division would give other shares.", "caution": "Some of these results are doubtful; see the notes after them.", "zero_of_the_shifts": "The blank only adds HfO₂ to HfO₂, which should shift nothing, yet its vacuum step lies 0.26 ± 0.05 V from that of the stack with no layer, for an unknown cause. So the zero of these shifts is unsure by about that much, and those from the blank were mostly more negative than the measured ones.", "threshold_shift_of_all_cells_V": {"mean": -0.675, "standard_error": 0.064, "cells": 128, "mean_from_the_stack_with_no_layer": -0.411}, "r2SCAN": {"vacuum_step_hafnia_less_silica_eV": -0.493, "slab_gap_eV": 4.17, "highest_filled_state_shares": {"O": 0.95, "Si": 0.0, "Hf": 0.04, "La": 0.0, "Pm": 0.0}, "lowest_empty_state_shares": {"O": 0.52, "Si": 0.02, "Hf": 0.33, "La": 0.09, "Pm": 0.03}, "threshold_shift_V": -1.032, "largest_force_left_eV_per_angstrom": 0.254, "dopants": {"La": {"effective_coordination_number": 4.5, "oxygen_bond_angstrom": 2.377, "share_of_its_oxygens_on_Si": 0.25, "share_of_its_oxygens_on_Hf": 0.56}, "Pm": {"effective_coordination_number": 5.94, "oxygen_bond_angstrom": 2.368, "share_of_its_oxygens_on_Si": 0.43, "share_of_its_oxygens_on_Hf": 0.57}}, "Si_O_Si_bridges": 43, "oxygens_on_one_Si": 10, "O_O_bonds": 0}, "structure_from_the_learned_potentials": {"cell_angstrom": [10.5, 10.5, 29.0], "elements": "O Si Si O O O Si O O O O Si O Si Si O Si Si O O O Si Si O O O O O O O O O Si O O O Si Si O O O Si O O O O Si O Si O Si O O O O Si O O Si Si O O Si Si O O Si O Si O O O Hf O O Hf O O Hf O O O Hf Hf Hf O O Hf O O Hf O O Hf O O O Hf O O O O O O Hf Hf O O O O O O O O O O O Hf Hf O O O O O O Hf Hf O O Hf O O Hf Hf Hf O O O O Hf O Hf Hf Hf La Pm O O O Pm O O La O Pm O Pm La La O O O O O", "tags": "11011110011110101111101110110111100101000000001100000110011111001001000012212211222112212211122211111112211121121222122111212212221122222111122111111111111111111111", "positions_angstrom": [[1.604, 2.479, 9.069], [1.676, 9.515, 9.085], [0.545, 3.571, 8.615], [2.459, 1.788, 11.36], [10.455, 4.401, 9.822], [0.533, 5.608, 13.48], [1.663, 2.237, 12.754], [4.433, 6.752, 5.028], [5.133, 9.379, 5.524], [0.232, 3.001, 12.519], [4.911, 5.517, 9.306], [9.831, 5.714, 10.522], [7.376, 0.872, 16.331], [8.955, 9.348, 6.665], [5.691, 10.233, 12.129], [5.259, 4.156, 5.084], [0.338, 10.139, 13.612], [8.571, 9.399, 11.79], [2.641, 3.237, 13.516], [6.819, 1.541, 9.29], [9.133, 5.101, 11.88], [8.358, 6.497, 7.918], [2.126, 7.023, 10.609], [7.222, 2.704, 11.755], [4.301, 2.011, 9.549], [4.256, 7.725, 7.466], [8.836, 6.481, 9.483], [0.546, 6.707, 10.854], [6.817, 6.023, 7.842], [5.162, 0.984, 12.989], [10.048, 9.927, 12.207], [7.364, 10.369, 12.365], [5.408, 0.805, 9.214], [9.848, 2.943, 7.641], [9.446, 10.3, 7.879], [5.272, 8.797, 12.725], [4.066, 5.213, 5.462], [2.73, 1.596, 9.764], [5.896, 3.523, 7.495], [5.955, 1.586, 5.569], [10.474, 4.151, 5.352], [6.244, 3.152, 5.949], [1.408, 8.662, 7.702], [2.59, 8.597, 5.461], [10.284, 9.016, 5.739], [8.441, 7.936, 7.239], [7.648, 2.56, 10.218], [9.117, 1.774, 9.981], [6.064, 0.06, 6.183], [7.864, 3.404, 5.762], [1.165, 8.214, 6.169], [2.559, 4.74, 5.015], [1.379, 4.453, 7.518], [8.513, 9.638, 10.184], [2.813, 0.175, 8.959], [1.242, 4.994, 5.966], [0.971, 6.608, 5.998], [2.551, 6.39, 9.154], [10.063, 4.392, 13.108], [9.446, 0.244, 9.431], [5.351, 10.286, 10.499], [7.223, 4.066, 9.606], [9.262, 3.897, 6.426], [3.867, 6.323, 8.255], [2.206, 8.607, 10.297], [5.434, 0.229, 7.682], [4.122, 8.143, 5.868], [0.496, 10.418, 9.734], [6.134, 4.733, 8.556], [9.126, 5.378, 7.068], [7.634, 10.082, 6.026], [3.843, 5.244, 7.061], [3.878, 7.382, 18.561], [5.55, 7.544, 22.169], [5.548, 10.268, 21.975], [9.557, 4.194, 16.652], [9.049, 7.544, 22.167], [7.301, 5.058, 23.93], [8.856, 5.027, 19.799], [0.452, 1.05, 20.306], [9.052, 10.267, 21.976], [0.299, 2.617, 23.98], [9.049, 3.765, 23.557], [0.512, 1.981, 18.507], [9.203, 0.258, 16.441], [3.798, 5.058, 23.93], [9.047, 2.293, 22.167], [2.201, 4.948, 19.868], [3.798, 7.866, 23.982], [7.299, 2.616, 23.985], [8.925, 10.051, 19.958], [3.752, 0.892, 20.351], [3.836, 6.199, 20.321], [9.051, 9.014, 23.559], [0.3, 7.866, 23.982], [0.3, 10.309, 23.932], [7.229, 6.094, 20.369], [3.789, 2.233, 18.869], [9.471, 8.819, 16.604], [8.852, 5.782, 17.962], [5.94, 3.249, 14.479], [7.383, 8.929, 19.674], [9.105, 0.862, 18.413], [0.298, 5.059, 23.93], [2.05, 3.764, 23.556], [5.636, 4.843, 19.768], [10.36, 2.122, 16.562], [7.204, 0.948, 20.21], [7.299, 10.307, 23.932], [3.835, 8.83, 20.133], [5.316, 3.358, 18.052], [9.051, 5.018, 21.972], [5.344, 0.898, 18.28], [2.05, 10.267, 21.975], [5.55, 5.018, 21.974], [5.55, 2.293, 22.17], [7.337, 3.624, 19.604], [5.55, 3.765, 23.557], [7.299, 6.429, 22.456], [3.929, 3.695, 20.222], [2.031, 3.336, 18.62], [0.3, 5.888, 20.222], [2.05, 2.293, 22.167], [5.132, 8.892, 17.952], [3.8, 2.617, 23.983], [3.799, 1.178, 22.458], [7.01, 2.132, 18.179], [7.3, 7.866, 23.984], [2.048, 5.018, 21.974], [2.05, 9.014, 23.558], [4.683, 5.527, 13.82], [2.33, 8.772, 18.053], [0.298, 6.428, 22.456], [5.55, 9.015, 23.559], [0.298, 1.178, 22.457], [2.049, 7.545, 22.166], [3.799, 10.308, 23.933], [5.331, 6.001, 18.162], [3.68, 7.595, 15.987], [2.115, 9.941, 19.794], [7.224, 6.512, 14.596], [7.298, 1.179, 22.458], [3.799, 6.429, 22.456], [5.62, 9.922, 19.747], [9.385, 7.266, 14.589], [4.715, 3.282, 12.614], [8.321, 7.93, 12.364], [0.194, 9.045, 19.705], [1.464, 0.81, 13.52], [0.278, 7.337, 17.974], [9.938, 3.633, 18.685], [7.694, 3.517, 16.759], [6.176, 6.779, 12.562], [2.277, 0.832, 18.175], [7.63, 1.95, 13.979], [3.056, 6.596, 11.82], [2.579, 6.485, 14.117], [3.816, 9.671, 16.355], [5.923, 5.115, 15.92], [9.598, 0.276, 14.488], [9.167, 3.968, 14.408], [0.092, 5.832, 16.075], [0.928, 8.761, 14.204], [2.286, 6.09, 18.269]]}, "structure_after_r2SCAN": {"cell_angstrom": [10.5, 10.5, 29.0], "elements": "O Si Si O O O Si O O O O Si O Si Si O Si Si O O O Si Si O O O O O O O O O Si O O O Si Si O O O Si O O O O Si O Si O Si O O O O Si O O Si Si O O Si Si O O Si O Si O O O Hf O O Hf O O Hf O O O Hf Hf Hf O O Hf O O Hf O O Hf O O O Hf O O O O O O Hf Hf O O O O O O O O O O O Hf Hf O O O O O O Hf Hf O O Hf O O Hf Hf Hf O O O O Hf O Hf Hf Hf La Pm O O O Pm O O La O Pm O Pm La La O O O O O", "tags": "11011110011110101111101110110111100101000000001100000110011111001001000012212211222112212211122211111112211121121222122111212212221122222111122111111111111111111111", "positions_angstrom": [[1.64, 2.505, 9.082], [1.679, 9.515, 9.08], [0.545, 3.571, 8.615], [2.571, 1.673, 11.306], [10.487, 4.435, 9.796], [0.484, 5.23, 13.201], [1.629, 2.083, 12.604], [4.433, 6.752, 5.028], [5.133, 9.379, 5.524], [0.224, 2.768, 12.178], [4.918, 5.525, 9.303], [9.792, 5.707, 10.501], [7.308, 0.266, 15.952], [8.955, 9.348, 6.665], [5.813, 9.924, 12.003], [5.259, 4.156, 5.084], [0.37, 9.933, 13.498], [8.656, 9.132, 11.668], [2.556, 3.1, 13.432], [6.86, 1.542, 9.2], [9.011, 4.919, 11.732], [8.358, 6.497, 7.918], [2.072, 7.02, 10.626], [7.082, 2.551, 11.732], [4.352, 1.971, 9.548], [4.256, 7.725, 7.466], [8.795, 6.466, 9.474], [0.473, 6.739, 10.824], [6.817, 6.023, 7.842], [5.249, 0.587, 12.942], [10.205, 9.429, 12.097], [7.477, 10.109, 12.306], [5.464, 0.778, 9.195], [9.848, 2.943, 7.641], [9.446, 10.3, 7.879], [5.405, 8.434, 12.38], [4.066, 5.213, 5.462], [2.769, 1.563, 9.693], [5.896, 3.523, 7.495], [5.955, 1.586, 5.569], [10.474, 4.151, 5.352], [6.244, 3.152, 5.949], [1.408, 8.662, 7.702], [2.59, 8.597, 5.461], [10.284, 9.016, 5.739], [8.441, 7.936, 7.239], [7.616, 2.526, 10.221], [9.101, 1.759, 10.006], [6.064, 0.06, 6.183], [7.864, 3.404, 5.762], [1.165, 8.214, 6.169], [2.559, 4.74, 5.015], [1.379, 4.453, 7.518], [8.575, 9.567, 10.108], [2.828, 0.153, 8.885], [1.242, 4.994, 5.966], [0.971, 6.608, 5.998], [2.561, 6.391, 9.176], [9.96, 4.06, 12.838], [9.458, 0.244, 9.425], [5.459, 10.196, 10.4], [7.185, 4.054, 9.642], [9.262, 3.897, 6.426], [3.867, 6.323, 8.255], [2.187, 8.605, 10.299], [5.434, 0.229, 7.682], [4.122, 8.143, 5.868], [0.526, 10.474, 9.715], [6.134, 4.733, 8.556], [9.126, 5.378, 7.068], [7.634, 10.082, 6.026], [3.843, 5.244, 7.061], [3.694, 6.751, 18.016], [5.398, 6.878, 21.697], [5.397, 9.602, 21.504], [9.53, 3.65, 16.287], [8.897, 6.878, 21.696], [7.149, 4.392, 23.459], [8.711, 4.414, 19.372], [0.354, 0.407, 19.852], [8.9, 9.601, 21.504], [0.147, 1.951, 23.509], [8.898, 3.099, 23.086], [0.434, 1.395, 18.087], [9.125, -0.33, 16.105], [3.647, 4.392, 23.459], [8.896, 1.627, 21.696], [2.057, 4.305, 19.401], [3.647, 7.2, 23.511], [7.147, 1.95, 23.514], [8.726, 9.411, 19.495], [3.609, 0.236, 19.868], [3.68, 5.538, 19.831], [8.899, 8.348, 23.087], [0.148, 7.2, 23.51], [0.148, 9.643, 23.461], [7.076, 5.473, 19.908], [3.697, 1.609, 18.404], [9.391, 8.237, 16.283], [8.679, 5.163, 17.512], [5.702, 2.726, 14.473], [7.183, 8.318, 19.123], [8.989, 0.323, 18.026], [0.146, 4.393, 23.459], [1.898, 3.098, 23.085], [5.484, 4.22, 19.325], [10.288, 1.569, 16.183], [7.073, 0.31, 19.771], [7.147, 9.641, 23.461], [3.64, 8.168, 19.629], [5.247, 2.794, 17.667], [8.899, 4.352, 21.501], [5.269, 0.328, 17.856], [1.898, 9.601, 21.504], [5.398, 4.352, 21.503], [5.398, 1.627, 21.698], [7.25, 3.004, 19.189], [5.398, 3.099, 23.086], [7.147, 5.763, 21.985], [3.788, 3.038, 19.778], [1.968, 2.717, 18.114], [0.15, 5.325, 19.776], [1.898, 1.627, 21.696], [4.806, 8.373, 17.421], [3.648, 1.951, 23.512], [3.647, 0.512, 21.987], [6.921, 1.516, 17.786], [7.148, 7.2, 23.513], [1.897, 4.352, 21.502], [1.898, 8.348, 23.086], [4.803, 4.96, 13.343], [2.025, 8.102, 17.603], [0.147, 5.762, 21.984], [5.398, 8.349, 23.087], [0.146, 0.512, 21.986], [1.897, 6.879, 21.694], [3.648, 9.642, 23.462], [5.223, 5.443, 17.743], [3.479, 6.775, 15.66], [1.928, 9.296, 19.339], [7.314, 6.084, 14.271], [7.147, 0.513, 21.987], [3.647, 5.763, 21.985], [5.406, 9.285, 19.227], [9.431, 6.889, 14.287], [4.716, 2.795, 12.54], [8.343, 7.625, 12.08], [-0.006, 8.408, 19.287], [1.413, 0.666, 13.343], [0.115, 6.687, 17.677], [9.933, 3.095, 18.323], [7.688, 2.868, 16.322], [6.259, 6.372, 12.243], [2.144, 0.183, 17.709], [7.492, 1.576, 13.961], [2.916, 6.539, 11.87], [2.645, 5.535, 13.895], [3.237, 8.995, 15.806], [6.028, 4.68, 15.635], [9.494, 0.003, 14.181], [9.084, 3.502, 14.087], [0.047, 5.315, 15.746], [1.068, 8.749, 14.338], [2.081, 5.462, 17.826]]}, "notes_on_the_results": {"known_limit": "Where our DFT code holds a lanthanide's 4f shell in the core, it uses pslibrary's PAW files with an added f projector. That projector was set by agreement with VASP, so a repeat in VASP isn't wholly independent. "}, "run_times": ["melt and quench of 2 cells with the learned potential PET-MAD, 64 runs (164 atoms): 2,078 to 4,706 s each on 4 vCPUs (AMD EPYC, Intel Xeon).", "r²SCAN relaxation in our DFT code, 128 runs (164 atoms): 149 to 1,070 s each on 16 vCPUs (AMD EPYC, Intel Xeon).", "HSE06 single point in our DFT code, 4 runs (164 atoms): 526 to 915 s each on 16 vCPUs (AMD EPYC, Intel Xeon)."]}